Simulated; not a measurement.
{"formula": "C16H16NO2Ru", "space_group": "P-1", "property": "band gap", "method": {"name": "HSE06, without phonons or spin–orbit coupling, but for the values that name the coupling", "program": "dft", "known_error": ""}, "notes": ["If this gap lies between the filled and the empty d levels of Ru, excitations within that shell can absorb light far below it.", "Coordinates of k are in the reciprocal axes of the conventional cell."], "structure": {"cell": {"a": 7.604, "b": 8.421, "c": 11.966, "alpha": 104.91, "beta": 101.6, "gamma": 108.55}, "sites": [["N", "2i", 0.2121, 0.2925, 0.3702], ["H", "2i", 0.0032, 0.6166, 0.7259], ["H", "2i", 0.0529, 0.5842, 0.4464], ["H", "2i", 0.0621, 0.7978, 0.5199], ["H", "2i", 0.1421, 0.7579, 0.3896], ["H", "2i", 0.0699, 0.1223, 0.7114], ["H", "2i", 0.1251, 0.1904, 0.183], ["H", "2i", 0.1641, 0.0799, 0.5886], ["H", "2i", 0.2083, 0.8709, 0.9447], ["H", "2i", 0.3124, 0.539, 0.5742], ["H", "2i", 0.3273, 0.0108, 0.1706], ["H", "2i", 0.3261, 0.2092, 0.7364], ["H", "2i", 0.4713, 0.4666, 0.6571], ["H", "2i", 0.4934, 0.497, 0.8836], ["H", "2i", 0.4639, 0.9811, 0.6353], ["H", "2i", 0.4677, 0.7891, 0.4385], ["H", "2i", 0.513, 0.7979, 0.0423], ["Ru", "2i", 0.1268, 0.4892, 0.935], ["C", "2i", 0.0339, 0.7009, 0.4313], ["C", "2i", 0.1171, 0.2733, 0.9479], ["C", "2i", 0.1328, 0.6231, 0.7878], ["C", "2i", 0.1669, 0.5914, 0.1161], ["C", "2i", 0.171, 0.3464, 0.6502], ["C", "2i", 0.1843, 0.18, 0.674], ["C", "2i", 0.2159, 0.1905, 0.2656], ["C", "2i", 0.2216, 0.4979, 0.767], ["C", "2i", 0.2413, 0.7579, 0.904], ["C", "2i", 0.3282, 0.422, 0.5908], ["C", "2i", 0.3236, 0.2977, 0.4744], ["C", "2i", 0.3288, 0.0894, 0.2583], ["C", "2i", 0.3903, 0.5597, 0.8723], ["C", "2i", 0.4034, 0.7207, 0.9549], ["C", "2i", 0.4404, 0.1988, 0.4753], ["C", "2i", 0.4436, 0.0938, 0.366], ["O", "2i", 0.1198, 0.141, 0.9584], ["O", "2i", 0.3, 0.6625, 0.2068]], "relaxed_in": "r²SCAN+rVV10", "starting_structure": "a measured one from the Crystallography Open Database"}, "values": {"band_gap_eV": 3.43, "gap_type": "direct", "valence_top_at": "zone-boundary point k = (0.5, 0, 0)", "conduction_bottom_at": "zone-boundary point k = (0.5, 0, 0)", "least_direct_gap_eV": 3.43, "band_gap_with_spin_orbit_eV": 3.42}, "ground_state": {"method": "r²SCAN+rVV10", "program": "dft", "energy_above_hull_meV_per_atom": 169, "band_gap_eV": 2.64, "magnetic_order": "none"}, "notes_on_the_results": {"notes": ["The gap with spin–orbit coupling is HSE06's, less the 0.01 eV that the coupling takes from the gap in r²SCAN on this structure.", "The remaining notes are on the crystal's structure and ground state.", "Its volume ends 7% smaller than in the measured structure from which it began. The calculation leaves out thermal and zero-point expansion."]}, "run_times": {"this_property": ["HSE06 single point with band energies (72 atoms, 18 k-points, bands at 7 k-points): 59 s on 32 vCPUs (Intel Xeon).", "r²SCAN single point, 2 runs (72 atoms): 19 s (18 k-points) and 37 s (60 k-points) on 16 vCPUs (Intel Xeon).", "r²SCAN single point with band energies, 2 runs (72 atoms, 18 k-points): 35 s (bands at 56 k-points) and 44 s (bands at 95 k-points) on 16 vCPUs (Intel Xeon).", "r²SCAN+SOC single point with band energies (72 atoms, 18 k-points, with a search for the band edges over many further k-points): 46 s on 16 vCPUs (Intel Xeon).", "Together these used 80 vCPU-minutes.", "Of these, the runs added for a study of the band edges with spin–orbit coupling (methods run: r²SCAN, r²SCAN+SOC) used 48 vCPU-minutes.", "A calculation may also rest on runs that weren't added for it."]}}